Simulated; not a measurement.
{"formula": "Na2BaWF8", "space_group": "P-1", "property": "band gap", "method": {"name": "HSE06, without phonons or spin–orbit coupling", "program": "dft", "known_error": "In our one test on a magnet of a 4d or 5d metal HSE06's gap was about 2 eV wider than the measured one, and in 44 magnetic insulators of 3d metals it missed by 0.7 eV on average."}, "notes": ["Whether the gap is direct is judged in the zone of the magnetic cell, which is twice as large as the crystal's primitive cell and folds its bands.", "Spin–orbit coupling, which is left out, may change this gap.", "An atomic sphere holds only a third to three quarters of a 4d or 5d ion's spin.", "The remaining notes are on the crystal's structure and ground state.", "The gap in r²SCAN+U may be too narrow, but a U on Mo or W can also open a gap in a crystal that is really a metal.", "The magnetic orders were compared without spin–orbit coupling, which is strong on W, and can change which is lowest.", "r²SCAN+U can choose the wrong magnetic order, or give one to a crystal that really has none."], "values": {"band_gap_eV": 2.33, "gap_type": "direct", "least_direct_gap_eV": 2.33, "band_gap_with_spin_orbit_eV": null, "sizes_of_the_largest_moments_within_atomic_spheres_μB": {"W": 0.91}}, "structure": {"cell": {"a": 4.44, "b": 5.579, "c": 7.787, "alpha": 83.43, "beta": 85.78, "gamma": 86.17}, "sites": [["Na", "2i", 0.4519, 0.4607, 0.2322], ["Ba", "1a", 0, 0, 0], ["W", "1b", 0, 0, 0.5], ["F", "2i", 0.1096, 0.7668, 0.7124], ["F", "2i", 0.1745, 0.8011, 0.32], ["F", "2i", 0.3346, 0.2117, 0.4781], ["F", "2i", 0.4587, 0.259, 0.9957]], "relaxed_in": "r²SCAN+U (U = 3 eV on W)", "starting_structure": "a calculated one from the Alexandria database"}, "ground_state": {"method": "r²SCAN+U", "program": "dft", "energy_above_hull_meV_per_atom": 69, "band_gap_eV": 2.55, "band_gap_with_spin_orbit_eV": 2.51, "magnetic_order": "antiferromagnetic"}, "notes_on_the_results": {"notes": ["HSE06 with spin–orbit coupling isn't set up here for magnets. The change that the coupling makes in r²SCAN+U would leave a gap of 2.30 eV, but what it does to this partly filled shell there needn't hold in HSE06."]}, "run_times": {"this_property": ["HSE06 single point with band energies, 2 runs (24 atoms, 24 k-points, bands at 4 k-points, spin-polarised): 72 s to 6.3 min each on 16 vCPUs (Intel Xeon).", "PBEsol+U single point, 2 runs (24 atoms, 12 k-points, spin-polarised): 9 to 10 s each on 4 vCPUs (Intel Xeon).", "PBEsol+U search for the lowest filling of the orbitals (24 atoms, 12 k-points, spin-polarised, light settings): 79 s on 4 vCPUs (Intel Xeon).", "Together these used 2.1 vCPU-hours."]}}